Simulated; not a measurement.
{"formula": "Hf2PbC", "space_group": "P6_3/mmc", "property": "electric field gradients and quadrupole couplings", "method": {"name": "r²SCAN", "program": "dft", "known_error": "In our tests on 74 crystals, 83 quadrupole couplings of various elements lay typically 10% from the measured ones, and within 25% four times in five, though small ones can be far off."}, "notes": ["The gradients are for atoms at rest. Vzz is the tensor's principal value of largest size. A coupling is the size of eQVzz/h, for the isotope's tabulated quadrupole moment Q (Stone, IAEA, INDC(NDS)-0833, 2021).", "Spin–orbit coupling is left out, which can move the gradients at and beside Hf and Pb. In our tests it moved some heavy elements' by next to nothing, and Bi's in Bi₂Se₃ by over half.", "We haven't compared a gradient at Pb with measurement, so the known error doesn't cover it."], "caution": "Some of these results are doubtful; see the notes after them.", "values": {"sites": {"Hf": {"Vzz_1e21_V_per_m2": 10.8, "asymmetry": 0.0, "Vzz_axis": "along c", "isotope": "177Hf", "quadrupole_coupling_size_MHz": 879, "highest_NQR_line_MHz": 188}, "Pb": {"Vzz_1e21_V_per_m2": -60.7, "asymmetry": 0.0}, "C": {"Vzz_1e21_V_per_m2": 0.1, "asymmetry": 0.0}}}, "structure": {"cell": {"a": 3.368, "c": 14.623}, "sites": [["Hf", "4f", "1/3", "2/3", 0.5816], ["Pb", "2c", "1/3", "2/3", 0.25], ["C", "2a", 0, 0, 0]], "relaxed_in": "r²SCAN", "starting_structure": "a calculated one from the Materials Project"}, "ground_state": {"method": "r²SCAN", "program": "dft", "energy_above_hull_meV_per_atom": 0, "magnetic_order": "none"}, "notes_on_the_results": {"notes": ["At Pb and C, a coarser mesh of k-points may change the gradient by up to a quarter, or by 0.04 × 10²¹ V/m² where it is small."]}, "run_times": {"this_property": ["r²SCAN single point with electric field gradients (8 atoms, 3,456 k-points): 12 s on 16 vCPUs (AMD EPYC).", "r²SCAN single point with electric field gradients (8 atoms, 1,805 k-points): 25 s on 4 vCPUs (AMD EPYC).", "Together these used 4.9 vCPU-minutes."]}}